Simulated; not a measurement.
{"formula": "AlVMoO7", "space_group": "Pnma", "property": "Seebeck coefficient against doping and temperature", "of": {"carriers": "holes"}, "method": {"name": "Boltzmann equation at a constant relaxation time, on r²SCAN's bands with spin–orbit coupling", "program": "The DFT code and BoltzTraP2 26.3.1", "known_error": "In our only tests with gaps over 1 eV in r²SCAN, on three oxides and TiCoSb, whose gaps reach 2.2 eV, it fell short of all 14 measured coefficients, typically by a third. Our checks add no k-points between the lines that a note describes, so a value can occasionally be off by several times what they show, above all where many bands cross near an edge, as in a supercell."}, "notes": ["Each mass is that of one parabolic band with as many holes and the same conductivity or Seebeck coefficient.", "The values without an axis are for grains of all orientations side by side.", "While one sign of carrier conducts, the coefficient depends on how the relaxation time changes with energy, and not on its length. The second set of values has scattering in proportion to the density of states, which in doped crystals missed measurements by more, nearly always falling short, and sometimes had the wrong sign.", "Doping only moves the Fermi level in the static crystal's bands, which is crude at 10²¹ per cm³. Phonon drag and polarons are left out, and whether the crystal can be so doped or so heated isn't calculated.", "The remaining notes are on the crystal's structure and ground state.", "In our tests on thirteen oxides of pentavalent V, the gap in r²SCAN was from 13% narrower than the measured one to 30% wider, and more often wider."], "caution": "Some of these results are doubtful; see the notes after them.", "structure": {"cell": {"a": 12.788, "b": 5.372, "c": 8.171}, "sites": [["Al", "4c", 0.1123, 0.25, 0.2346], ["V", "4c", 0.0132, 0.25, 0.5695], ["Mo", "4c", 0.3555, 0.25, 0.454], ["O", "4c", 0.0921, 0.25, 0.7177], ["O", "4c", 0.2468, 0.25, 0.322], ["O", "4c", 0.4731, 0.25, 0.3423], ["O", "8d", 0.07, 0.0209, 0.4026], ["O", "8d", 0.1482, 0.008, 0.0848]], "relaxed_in": "r²SCAN", "starting_structure": "a measured one from the Crystallography Open Database"}, "values": {"net_doping_per_cm3": [1e+18, 1e+19, 1e+20, 1e+21], "seebeck_coefficient_microvolt_per_K": {"300 K": [692, 493, 297, 116], "600 K": [774, 576, 378, 187], "900 K": [826, 628, 430, 236]}, "seebeck_coefficient_with_scattering_by_density_of_states_microvolt_per_K": {"300 K": [643, 444, 248, 68], "600 K": [725, 527, 329, 139], "900 K": [781, 582, 385, 192]}, "seebeck_coefficient_by_axis_microvolt_per_K": {"a": {"300 K": [null, null, null, 220], "600 K": [null, null, null, null], "900 K": [null, null, null, null]}, "b": {"300 K": [695, 497, 300, 106], "600 K": [759, 560, 362, 167], "900 K": [811, 613, 415, 221]}, "c": {"300 K": [661, 463, 265, 79], "600 K": [742, 544, 346, 156], "900 K": [799, 601, 403, 212]}}, "conductivity_over_relaxation_time_1e18_per_ohm_m_s": {"300 K": [0.0063, 0.063, 0.62, 5.0], "600 K": [0.0041, 0.04, 0.4, 3.5], "900 K": [0.003, 0.03, 0.3, 2.7]}, "conductivity_over_relaxation_time_by_axis_1e18_per_ohm_m_s": {"a": {"300 K": [null, null, null, 1.9], "600 K": [null, null, null, null], "900 K": [null, null, null, null]}, "b": {"300 K": [0.012, 0.12, 1.2, 10], "600 K": [0.0075, 0.075, 0.74, 6.3], "900 K": [0.0051, 0.051, 0.51, 4.6]}, "c": {"300 K": [0.0047, 0.047, 0.45, 2.9], "600 K": [0.0023, 0.023, 0.23, 1.8], "900 K": [0.0015, 0.015, 0.15, 1.3]}}, "fermi_level_below_the_valence_band_top_eV": {"300 K": [-0.15, -0.09, -0.03, 0.05], "600 K": [-0.36, -0.24, -0.12, 0.01], "900 K": [-0.6, -0.42, -0.24, -0.05]}, "conductivity_mass_in_electron_masses": {"300 K": [4.5, 4.5, 4.6, 5.6], "600 K": [7.0, 7.0, 7.1, 8.0], "900 K": [9.4, 9.4, 9.5, 10]}, "seebeck_mass_in_electron_masses": {"300 K": [4.6, 4.6, 4.6, 4.3], "600 K": [4.4, 4.4, 4.4, 4.3], "900 K": [4.4, 4.4, 4.4, 4.4]}, "highest_power_factor_over_relaxation_time_1e10_W_per_m_K2_s": {"300 K": 7.8, "600 K": 12, "900 K": 15}, "doping_at_that_power_factor_per_cm3": {"300 K": 5e+20, "600 K": 1e+21, "900 K": 1e+21}, "seebeck_coefficient_at_that_power_factor_microvolt_per_K": {"300 K": 172, "600 K": 187, "900 K": 236}, "gap_of_these_bands_eV": 2.61}, "ground_state": {"method": "r²SCAN", "program": "dft", "energy_above_hull_meV_per_atom": 1, "magnetic_order": "none"}, "notes_on_the_results": {"notes": ["The bands have a gap of 2.61 eV, against a gap of 2.61 eV without spin–orbit coupling.", "The sums count the calculated bands' states within 1.2 eV of the band edges, with BoltzTraP2's limit on the Fermi function's argument (fd._FD_XMAX) set to 60. For the second set, our script finds the mean squared velocity at each energy in bins of 0.005 meV, on up to eight randomly shifted k-meshes.", "BoltzTraP2 interpolated the bands from 147 k-points that symmetry leaves distinct, and misses further points near the edges by about 1 meV. The crystal's lattice planes lie up to 12.8 Å apart, so each k-point near a band edge was put on a line of 12 across the zone, at right angles to those planes. As a check, the sums were repeated with lines of half as many, and with a Fourier series that is smoother from one line to the next, each time with other random shifts. That changes the given tables of Seebeck coefficients and conductivities by 5% or less, with a coefficient's size taken as at least 86 μV/K and at most 500. Any that it changes by over 5%, or doesn't give, is null, as is an axis's coefficient wherever its conductivity is. So is any mass or power factor that rests on one, or itself changes by over 10%, or whose best doping isn't settled.", "The highest power factor is sought among the dopings of 10¹⁷ to 10²¹ per cm³ that give the coefficient the carriers' own sign, and leave the Fermi level within 0.5 eV of the gap. At 600 and 900 K it is still rising at one of those limits."]}, "run_times": {"this_property": ["r²SCAN+SOC single point with band energies, 2 runs (40 atoms, 24 k-points): 2.0 min (bands at 66 k-points) and 2.5 min (bands at 24 k-points) on 16 vCPUs (Intel Xeon).", "r²SCAN+SOC single point with band energies (40 atoms, 24 k-points, bands at 87 k-points): 3.2 min on 16 vCPUs (Intel Xeon).", "BoltzTraP2, band interpolation and Boltzmann transport, 3 runs (40 atoms, 27 bands): from 19 s (84 irreducible k-points) to 21 s (147 irreducible k-points) on 4 vCPUs (Intel Xeon), summing to 61 s.", "Together these used 2.1 vCPU-hours."]}}